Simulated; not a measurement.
{"formula": "RuSi4P4", "space_group": "P1", "property": "point defect", "of": {"defect": "Si vacancy", "site": ["Si", "1a", 0.845, 0.974, 0.6902]}, "method": {"name": "r²SCAN supercell at one k-point, searched from several starting structures in PBEsol, corrected for its size, and set against HSE06's band edges", "program": "VASP 6.6.1, with our DFT code for the band edges and the permittivity, and pydefect 0.10.1 for the correction", "known_error": "This sort of defect wasn't checked systematically, but donors' levels deeper than 0.1 eV were 0.4 eV from measured ones on average, and anion vacancies' 0.6 eV; formation energies were 0.5 eV off for Schottky and Frenkel pairs, nearly all in halides, and a like calculation of neutral oxygen vacancies was 0.8 eV off."}, "notes": ["The remaining notes are on the crystal's structure and ground state.", "The gap in r²SCAN is typically 20 to 30% too narrow, by our tests."], "caution": "Some of these results are doubtful; see the notes after them.", "structure": {"cell": {"a": 4.952, "b": 5.652, "c": 6.181, "alpha": 85.5, "beta": 68.24, "gamma": 70.65}, "sites": [["Ru", "1a", 0, 0, 0], ["Si", "1a", 0.2375, 0.3455, 0.4333], ["Si", "1a", 0.3599, 0.5967, 0.8812], ["Si", "1a", 0.6713, 0.777, 0.2267], ["Si", "1a", 0.845, 0.974, 0.6902], ["P", "1a", 0.1609, 0.0181, 0.3199], ["P", "1a", 0.3425, 0.2297, 0.7592], ["P", "1a", 0.6209, 0.4132, 0.1237], ["P", "1a", 0.7677, 0.6447, 0.5643]], "relaxed_in": "r²SCAN", "starting_structure": "a calculated one from the Materials Project"}, "values": {"host_band_gap_eV": 2.24, "stable_charges": [1, 0, -1, -2, -3], "further_charges_may_be_stable": true, "transition_levels": [{"charges": "+1/0", "above_valence_band_eV": null, "below_conduction_band_eV": null}, {"charges": "0/-1", "above_valence_band_eV": 1.16, "below_conduction_band_eV": 1.08}, {"charges": "-1/-2", "above_valence_band_eV": 1.66, "below_conduction_band_eV": 0.58}, {"charges": "-2/-3", "above_valence_band_eV": 2.06, "below_conduction_band_eV": 0.18}], "formation_energy_with_fermi_level_at_valence_band_top_eV": {"+1": null, "0": 3.1, "-1": 4.26, "-2": 5.92, "-3": 7.98, "-4": 10.77}, "formation_energy_with_fermi_level_in_mid_gap_eV": 3.1, "growth_for_these_energies": {"favours_the_defect": "most", "chemical_potentials_from_elements_at_0_K_eV": {"Si": -0.26}, "in_equilibrium_with": ["solid RuP₄ from the Materials Project"]}, "opposite_growth": {"chemical_potentials_from_elements_at_0_K_eV": {"Si": 0.0}, "in_equilibrium_with": ["elemental Si"], "adds_to_formation_energy_eV": 0.26}, "unpaired_electrons": {"+1": 1, "0": 0, "-1": 1, "-2": 0, "-3": 1}, "capture_of_a_carrier": {"charge_before": -1, "captures": "hole", "zero_phonon_line_eV": 1.16, "relaxation_energy_eV": 0.2, "mean_phonon_energy_meV": 33, "huang_rhys_factor": 5.9, "classical_barrier_to_nonradiative_capture_eV": 1.18, "emission_peak_if_radiative_eV": 0.96, "emission_width_at_300_K_eV": 0.25}}, "ground_state": {"method": "r²SCAN", "program": "our DFT code", "energy_above_hull_meV_per_atom": 0, "magnetic_order": "none"}, "notes_on_the_results": {"notes": ["Charges from +2 to −4 were calculated, in a supercell of 54 atoms whose images lie 9.6 Å apart. There, at one mean-value k-point, away from Γ, VASP relaxed 23 defect structures with PBEsol, and then, with r²SCAN, the best at each charge that the defect held. A relaxation stops, often at its first step in the second functional, once it is predicted to gain under 4 meV more in the first or 8 meV in the second, and that gain is counted. One that runs out of steps may have up to 50 meV left. The size correction (after Kumagai and Oba) uses a static permittivity of 15.4 to 17.8 by axis. Of three sites it is on the one that is lowest at a charge of 0, by 0.25 and 0.31 eV in PBEsol. Its other charges were started only there, and on another site its levels may differ. Of the four sites that Si has, only three were calculated.", "Aligned by the mean electrostatic potential, HSE06's valence-band top lies 0.46 eV below r²SCAN's, and its conduction-band bottom 0.12 eV above r²SCAN's, whose gap is 1.66 eV with the supercell's settings. Unless it is said below, a deep level stays put while those edges move, so its depth changes by that edge's shift.", "It isn't clear whether one of its orbitals shifts with a band edge from r²SCAN to HSE06, which leaves its donor level (between 1.55 and 2.01 eV below the conduction-band bottom) unsettled.", "At a charge of 0, its 3 nearest P (at first 2.27 to 2.32 Å away) move by up to 0.5 Å inwards, and its nearest Ru (at first 2.34 Å away) moves about 0.1 Å outwards, and two P have formed a bond of 2.56 Å. At a charge of −1, with one unpaired electron and 56% of the atoms' spin on two P, its 3 nearest P (at first 2.27 to 2.32 Å away) move by up to 0.3 Å inwards, and its nearest Ru (at first 2.34 Å away) moves about 0.1 Å outwards. At a charge of +1, with one unpaired electron and 64% of the atoms' spin on one P and one Ru, its 3 nearest P (at first 2.27 to 2.32 Å away) move by up to 0.1 Å outwards and 0.3 Å inwards, and its nearest Ru (at first 2.34 Å away) moves about 0.1 Å outwards. At a charge of −2, its 3 nearest P (at first 2.27 to 2.32 Å away) move about 0.15 Å inwards, and its nearest Ru (at first 2.34 Å away) moves about 0.1 Å outwards. At a charge of −3, with one unpaired electron and 75% of the atoms' spin on one Ru, its 3 nearest P (at first 2.27 to 2.32 Å away) move about 0.15 Å inwards, and its nearest Ru (at first 2.34 Å away) moves about 0.15 Å outwards.", "At a charge of −1 the defect can capture a hole from the valence-band top, which frees 1.16 eV. The atoms then move, by 2.0 amu^½ Å in mass-weighted distance, and give 0.20 eV to phonons, so the emission peaks at 0.96 eV. Of that relaxation, 0.02 eV is the correction for the cell's size, mostly for the ions' polarisation beyond it. The motion and its forces are only those within the cell. By the forces that set off that motion, the phonons' mean energy is 33 meV, and so the Huang–Rhys factor is 5.9. That makes the band 0.19 eV wide at half its height in the cold, and 0.25 eV at 300 K. The two states' parabolas cross 1.2 eV up, which is the classical barrier to capture without light. Any error in HSE06's gap passes into these energies. Stiff modes rule the phonons' mean energy, so the Huang–Rhys factor is a lower bound. In our tests in GaN, this method's emission peaks were 0.15 to 0.9 eV too low.", "This method has missed carriers that trap themselves on low-spin Co in its oxides, so it may miss one on Ru here, and a level near a band edge may in truth be deeper. That near the conduction-band bottom, and at so high a charge, (−2/−3) may not lie in the gap at all, given the error of the correction for the cell's size.", "Two or more of the vacancy's holes can bond the anions around it in many ways, and the search began from few of those. In our tests on cations' vacancies a wider one lowered some states by over 1 eV, and changed the stable charges of 25 of 38, mostly by adding a positive one low in the gap. So at the charges that hold that many holes the energy may be too high, and a stable charge or a level may be missing or wrong. A separate search, for the crystal's doping limits, found this defect lower, with a formation energy at the valence-band top of 5.70 eV at a charge of −2, 7.65 eV at −3 and 9.76 eV at −4, though perhaps on another site. So a stable charge or a level may be missing or wrong here.", "These numbers aren't settled, and are only for information. With the Fermi level at the valence-band top, the formation energy came out at 3.00 eV at a charge of +2 and 2.40 eV at +1. Counted from the valence-band top, the runs put the level (+1/0) at 0.69 eV.", "At a charge of −4, where it isn't stable, the last carriers may be the band's own, which only so small a cell holds near the defect. The size correction reaches 2.6 eV, so the energy at a charge of −3 and −4 is less sure."]}, "run_times": {"this_property": ["Our DFT code, r²SCAN single point (9 atoms, 75 k-points): 9 s on 4 vCPUs (AMD EPYC).", "Our DFT code, HSE06 single point with band energies (9 atoms, 75 k-points, bands at 9 k-points): 2.1 min on 16 vCPUs (AMD EPYC).", "Our DFT code, r²SCAN single point with band energies (9 atoms, 150 k-points, bands at 4 k-points): 15 s on 4 vCPUs (AMD EPYC).", "Our DFT code, r²SCAN DFPT Γ-point phonons, permittivity and Born charges with their ground state (9 atoms, 120 k-points, further k-points of its own for the field's response): 59 s on 16 vCPUs (AMD EPYC).", "pydefect, finite-size charge corrections, 26 runs: 2 to 4 s each on 4 vCPUs (Intel Xeon), summing to 66 s.", "Its runs, timed or not, include those on the perfect crystal, and any on an element, but not those behind its hull of competing phases."]}}